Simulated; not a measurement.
{"subject": "Diffusion of one Ti adatom on bare α-quartz SiO₂(0001), closed by siloxane bridges", "series": ["Adatoms on bare α-quartz SiO₂(0001), closed by siloxane bridges, in which the adatom changes", "Ti adatoms on bare faces of compounds and semiconductors, in which the substrate changes"], "substrate": "The cell has H₁₄O₇₇Si₃₅ and one adatom, in 12.88 × 12.88 Å at 120°, and is 23.4 Å high. The slab was cut from the bulk crystal, with five planes of Si. Its lowest layers are held at the bulk's places, and their cut bonds are capped with OH. Its top was annealed with the learned potential PET-MAD-S 1.6, and r²SCAN+rVV10 then chose among several forms. Its lattice constants are r²SCAN+rVV10's. Its highest filled level lies at its back. The clean slab was relaxed in each semilocal method, also from one random shake, which found nothing lower by over 0.02 eV.", "method": {"r²SCAN+rVV10": "Plane-wave PAW in the DFT code, with a cutoff of 570 eV (the middle of a smooth one), 2 × 2 k-points centred on Γ, Gaussian smearing of 0.01 eV extrapolated to zero, and a dipole correction. Spin is collinear, with a free moment. Each site and saddle is converged to 0.03 eV/Å on DFT's own forces, and each saddle's DFT curvature along its path is negative or nearly zero, unless a doubt says otherwise. Forces had an SCF tolerance of 1e-6 eV an atom, which is looser than the default. Each energy had the default, and the program's search for lower electronic states.", "rev-vdW-DF2": "Converged in the same way in the same cell, with a cutoff of 510 eV. r²SCAN+rVV10's points didn't give its barriers, so it had a search of its own, from those paths.", "PBEsol": "Converged in the same way in the same cell, with a cutoff of 510 eV. r²SCAN+rVV10's points didn't give its barriers, so it had a search of its own, from those paths.", "HSE06+D3(BJ)": "Single points on r²SCAN+rVV10's structures, at 510 eV, with the search for lower electronic states. D3 has its published weights, under which its coefficients can jump along a path, so the barriers are HSE06's without it. Only each route's highest saddle was repeated.", "search": "The learned potential PET-MAD-S v1.6.0 and then PET-OMat-S v1.0.0, corrected to this case's 514 r²SCAN+rVV10 points, proposed the structures. From 18 unlike places it found 7 sites and traced 16 paths between sites. Exchange with the surface's atoms isn't covered. Every energy here is DFT's, but which sites a saddle joins, and the stability of each point in other directions, rest on that corrected potential. Routes that stop at a minimum beneath the surface weren't sought.", "left_out": "The energies have no zero-point or thermal part, and no spin–orbit coupling. The cell is neutral, and the surface has no defects but those named."}, "known_errors": ["Against 87 measured barriers on flat faces, mostly of metals, r²SCAN+rVV10's median error is 26% (0.08 eV), more often too high than too low, which misses our mark of 20%. Between cases that share an adatom or a substrate and differ by over 0.1 eV, it has the right order in 169 of 186 pairs, with a mean error of 47% of the mean difference. The measurements have errors too, and those of different laboratories sometimes differ severalfold. Only 9 of them aren't on metals (Ge(001), Si(001), TiO2(110), graphene), and there the median error is 31% (0.09 eV), or 26% in PBEsol.", "Against 26 measured adsorption energies of metal atoms, nearly all on metals, r²SCAN+rVV10's median error is 26% (0.53 eV; always guessing the measured median gives 15%), and it binds too strongly in 21. That misses our mark of 10%.", "A harder search from other starts, begun on another potential, was made for 19 random cases of this sort (4 slower ones, on the less symmetric faces above all, had not ended, and may do worse). It changed 1 of 18 barriers by over 0.03 eV (+0.12 eV), and 3 more had a value in only one of the searches. Rearranged structures are only met by chance, and it met one over 0.1 eV below the usual search's lowest in 4 of those cases. In one its lowest site was 0.1 eV (3%) lower.", "Thicker or wider slabs of this sort weren't tried with an adatom."], "meanings": "An adsorption energy is from the clean slab and the free atom, and is negative where the atom binds. A barrier for hopping is the highest saddle on the lowest route that was found from the adatom's lowest site to a copy of it, less that site's energy. A structure counts as rearranged, and not as a site, if an atom of the slab has left its place, or if the adatom lies over 2 Å below where it would touch the slab from above (by covalent radii).", "doubts": ["Some of these results are doubtful; see the notes after them."], "energies_eV": {"barrier for hopping, in the easiest direction": {"PBEsol": 0.208}, "barrier for hopping, in any other direction": {"PBEsol": 0.229}, "adsorption energy": {"r²SCAN+rVV10": -0.383, "rev-vdW-DF2": -0.473, "PBEsol": -0.46, "HSE06+D3(BJ)": -0.255}}, "not_found": ["r²SCAN+rVV10 has no barrier for hopping in the easiest direction, as it didn't converge on a saddle at the top of the path.", "The barrier for hopping in the easiest direction isn't given in rev-vdW-DF2, as rev-vdW-DF2's lowest route runs below the site from which it starts, by 0.21 eV on the corrected potential (though DFT converged no well as deep), so the atom may be trapped on the way. That route's top lies 0.20 eV above the site.", "r²SCAN+rVV10 has no barrier for hopping in any other direction, as it didn't converge on a saddle at the top of the path."], "agreement_between_methods": ["The adsorption energy spans 0.218 eV among these 4 methods, or 56% of their mean size.", "They agree on the sign of each energy that more than one of them gives."], "rates_per_second": {"about": "At 25, 100, 250 and 400 °C, for crossing one copy of that saddle from the site that its barrier counts from, by transition-state theory with no tunnelling or recrossing. The prefactors haven't been checked against measurements, and an error of 0.1 eV in a barrier changes a rate 49-fold at 25 °C and 5.6-fold at 400 °C.", "hopping, in the easiest direction": {"prefactor": "6.2e12, 7.8e12, 1.1e13, 1.4e13 (assumed to be kT/h, so these rates may be tenfold off or more)", "PBEsol": "1.9e9, 1.2e10, 1.1e11, 3.9e11"}, "hopping, in any other direction": {"prefactor": "6.2e12, 7.8e12, 1.1e13, 1.4e13 (assumed to be kT/h, so these rates may be tenfold off or more)", "rev-vdW-DF2": "2.2e8, 2.2e9, 3.2e10, 1.5e11", "PBEsol": "8.4e8, 6.3e9, 6.8e10, 2.7e11", "fastest_over_slowest": "3.8, 2.9, 2.1, 1.8"}}, "sites_and_saddles_in_r²SCAN+rVV10": {"lowest site": {"nearest_neighbours_A": "1 O at 2.55, 1 O at 2.59, 1 O at 2.68, 1 O at 3.46, 1 O at 3.52, 1 O at 3.59, 1 Si at 3.66", "height_over_the_clean_slab's_outermost_atom_A": 1.73, "most_displaced_atom_of_the_slab": "O, by 0.03 Å", "adatom's_Bader_charge_e": 0.27, "adatom's_Hirshfeld_moment_muB": 3.49, "cell's_moment_muB": 3.86, "highest_filled_and_lowest_empty_level_at_the_sampled_k_points_from_the_vacuum_eV": {"HSE06+D3(BJ)": [-3.24, -2.81]}, "atoms_around_the_adatom_A": "Ti 0.00 0.00 0.00; O 0.34 -1.82 -1.75; O 1.38 1.21 -1.82; O -1.74 0.61 -1.94; O -0.58 2.94 -1.74; O -2.28 -1.96 -1.82; O 2.83 -0.98 -1.97; Si -0.94 -2.61 -2.39; Si 1.81 -2.14 -2.37; Si 0.88 2.66 -2.37; Si 2.76 0.58 -2.38; Si -2.81 -0.54 -2.35; Si -1.85 2.17 -2.37"}, "other site 1": {"energy_over_the_lowest_site_eV": 0.33, "nearest_neighbours_A": "1 O at 2.24", "height_over_the_clean_slab's_outermost_atom_A": 2.22, "most_displaced_atom_of_the_slab": "O, by 0.04 Å", "adatom's_Bader_charge_e": 0.17, "adatom's_Hirshfeld_moment_muB": 1.96, "cell's_moment_muB": 2.0, "highest_filled_and_lowest_empty_level_at_the_sampled_k_points_from_the_vacuum_eV": {"r²SCAN+rVV10": [-3.58, -2.9]}, "atoms_around_the_adatom_A": "Ti 0.00 0.00 0.00; O 0.10 -0.50 -2.18; Si 1.59 -0.78 -2.84; Si -1.19 -1.28 -2.86; O -2.52 -0.60 -2.30; O 2.61 0.38 -2.46; O 1.17 2.57 -2.31; O -2.00 1.96 -2.46; O 2.09 -2.21 -2.30; O -1.07 -2.82 -2.46"}}, "in_the_other_searches": {"rev-vdW-DF2": {"lowest site": {"nearest_neighbours_A": "1 O at 2.45, 1 O at 2.50, 1 O at 2.58", "size_of_the_adatom's_moment_muB": 3.25}, "saddle of the easiest hop": {"nearest_neighbours_A": "1 O at 2.44, 1 O at 2.84, 1 Si at 3.14, 1 O at 3.21, 1 Si at 3.37", "size_of_the_adatom's_moment_muB": 3.43}}, "PBEsol": {"lowest site": {"nearest_neighbours_A": "1 O at 2.39, 1 O at 2.43, 1 O at 2.49", "size_of_the_adatom's_moment_muB": 3.22}, "saddle of the easiest hop": {"nearest_neighbours_A": "1 O at 2.33, 1 O at 2.90, 1 Si at 3.05, 1 O at 3.29, 1 Si at 3.32", "size_of_the_adatom's_moment_muB": 3.48}}}, "clean_surface": {"band_edges_on_a_Γ_centred_3x3_mesh_from_the_vacuum_eV": {"r²SCAN+rVV10": [-8.75, -2.25], "HSE06+D3(BJ)": [-9.68, -1.99]}, "the_same_at_the_k_points_of_the_adatom's_runs,_which_can_miss_the_edges": {"r²SCAN+rVV10": [-8.75, -2.25], "HSE06+D3(BJ)": [-9.68, -1.99]}}, "free_atom": {"moment_muB": {"r²SCAN+rVV10": 4.0, "rev-vdW-DF2": 3.5, "PBEsol": 4.0, "HSE06+D3(BJ)": 2.0}, "note": "Each is that method's lowest state, while the real atom has 2 unpaired electrons (by ASE's table)."}, "notes_on_the_results": {"doubts": ["The search in r²SCAN+rVV10, rev-vdW-DF2 and PBEsol ended with a site or path that DFT hadn't converged and that might change a barrier.", "In r²SCAN+rVV10 the lowest site has partly filled or nearly touching levels, so the energy and moment there may depend on the cell and the k-mesh, and no polaron was sought.", "For the lowest site, the program warned in HSE06+D3(BJ) that D3's coefficients switch near this geometry, which affects the adsorption energy."]}, "run_times": ["r²SCAN+rVV10 relaxation of a clean slab (126 atoms): 133 s on 16 vCPUs (AMD EPYC).", "search for sites and paths on the learned potential PET-MAD-S v1.6.0 (127 atoms): 1,286 s on 16 vCPUs (AMD EPYC).", "r²SCAN+rVV10 single points that steer the search in the DFT code, 37 runs (127 atoms): 220 to 2,548 s each on 16 vCPUs (AMD EPYC, AMD EPYC 9755, Intel Xeon, Intel Xeon 6975P-C, Intel Xeon Platinum 8488C).", "search for sites and paths on the learned potential PET-OMat-S v1.0.0, corrected to the DFT points so far, 45 runs (127 atoms): 107 to 6,098 s each on 16 vCPUs (AMD EPYC, Intel Xeon).", "r²SCAN+rVV10 points that settle a minimum, and its search for lower states, in the DFT code, 4 runs (127 atoms): 674 to 12,087 s each on 16 vCPUs (AMD EPYC, Intel Xeon).", "r²SCAN+rVV10 points that settle a saddle, and its search for lower states, in the DFT code, 14 runs (127 atoms): 1,664 to 15,115 s each on 16 vCPUs (AMD EPYC, Intel Xeon, Intel Xeon 6975P-C).", "r²SCAN+rVV10 single points that steer the search in the DFT code, 12 runs (127 atoms): 15 to 43 s each on one H100.", "r²SCAN+rVV10 points that settle a saddle, and its search for lower states, in the DFT code, 23 runs (127 atoms): 52 to 723 s each on one H100.", "r²SCAN+rVV10 points that settle a minimum, and its search for lower states, in the DFT code, 7 runs (127 atoms): 82 to 272 s each on one H100.", "r²SCAN+rVV10 single point of a clean slab, with the search for lower states, in the DFT code (126 atoms): 94 s on 16 vCPUs (AMD EPYC).", "r²SCAN+rVV10 states of a free atom in the DFT code (1 atoms): 54 s on 8 vCPUs (AMD EPYC).", "r²SCAN+rVV10 single point of a clean slab, for its band edges, in the DFT code (126 atoms): 9 s on one H200.", "r²SCAN+rVV10 single points for the adatom's vibrations in the DFT code, 3 runs (127 atoms): 35 to 48 s each on one H100.", "rev-vdW-DF2 relaxation of a clean slab, 2 runs (126 atoms): 51 to 111 s each on 16 vCPUs (AMD EPYC).", "rev-vdW-DF2 single point of a clean slab, with the search for lower states, in the DFT code (126 atoms): 117 s on 16 vCPUs (AMD EPYC).", "rev-vdW-DF2 states of a free atom in the DFT code (1 atoms): 124 s on 8 vCPUs (AMD EPYC).", "rev-vdW-DF2 points that settle a saddle, and its search for lower states, in the DFT code, 23 runs (127 atoms): 54 to 257 s each on one H100.", "rev-vdW-DF2 points that settle a minimum, and its search for lower states, in the DFT code, 6 runs (127 atoms): 35 to 129 s each on one H100.", "PBEsol relaxation of a clean slab, 2 runs (126 atoms): 35 to 86 s each on 16 vCPUs (AMD EPYC).", "PBEsol single point of a clean slab, with the search for lower states, in the DFT code (126 atoms): 106 s on 16 vCPUs (AMD EPYC).", "PBEsol states of a free atom in the DFT code (1 atoms): 69 s on 8 vCPUs (AMD EPYC).", "PBEsol points that settle a saddle, and its search for lower states, in the DFT code, 17 runs (127 atoms): 49 to 259 s each on one H100.", "PBEsol points that settle a minimum, and its search for lower states, in the DFT code, 7 runs (127 atoms): 36 to 102 s each on one H100.", "HSE06+D3(BJ) single point of a clean slab, with the search for lower states, in the DFT code (126 atoms): 33 s on one H200.", "HSE06+D3(BJ) states of a free atom in the DFT code (1 atoms): 41 s on 8 vCPUs (AMD EPYC).", "HSE06+D3(BJ) single point of a clean slab, for its band edges, in the DFT code (126 atoms): 13 s on one H100.", "HSE06+D3(BJ) single points, with the search for lower states, in the DFT code, 2 runs (127 atoms): 100 to 267 s each on one H100.", "rev-vdW-DF2 single points that steer the search in the DFT code, 20 runs (127 atoms): 15 to 40 s each on one H100.", "PBEsol single points that steer the search in the DFT code, 17 runs (127 atoms): 12 to 29 s each on one H100."]}